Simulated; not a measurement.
{"formula": "TaPt14Cu", "space_group": "P4/mmm", "property": "electric field gradients and quadrupole couplings", "method": {"name": "r²SCAN", "program": "dft", "known_error": "These runs use's own PAW data, which differ from the ground state's."}, "notes": ["The gradients are for atoms at rest. Vzz is the tensor's principal value of largest size. A coupling is the size of eQVzz/h, for the isotope's tabulated quadrupole moment Q (Stone, IAEA, INDC(NDS)-0833, 2021). A site's number counts its element's sites in the structure's order.", "Spin–orbit coupling is left out, which can move the gradients at and beside Ta and Pt. In our tests it moved some heavy elements' by next to nothing, and Bi's in Bi₂Se₃ by over half."], "caution": "Some of these results are doubtful; see the notes after them.", "values": {"sites": {"Ta": {"Vzz_1e21_V_per_m2": -5.24, "asymmetry": 0.0, "isotope": "181Ta", "quadrupole_coupling_size_MHz": 401, "highest_NQR_line_MHz": 86.0}, "Pt1": {"Vzz_1e21_V_per_m2": 3.58, "asymmetry": 0.0, "Vzz_axis": "along c"}, "Pt2": {"Vzz_1e21_V_per_m2": -6.48, "asymmetry": 0.0, "Vzz_axis": "along c"}, "Pt3": {"Vzz_1e21_V_per_m2": 2.89, "asymmetry": 0.91, "Vzz_axis": "along c"}, "Pt4": {"Vzz_1e21_V_per_m2": 10.0, "asymmetry": 0.2, "Vzz_axis": "at right angles to c (towards a neighbouring Ta)"}, "Pt5": {"Vzz_1e21_V_per_m2": 1.71, "asymmetry": 0.51, "Vzz_axis": "at 19° to its shortest bond (to Ta)"}, "Cu": {"Vzz_1e21_V_per_m2": 1.03, "asymmetry": 0.0, "isotope": "63Cu", "quadrupole_coupling_size_MHz": 5.46, "highest_NQR_line_MHz": 2.73}}}, "structure": {"cell": {"a": 5.551, "c": 7.879}, "sites": [["Ta", "1a", 0, 0, 0], ["Pt", "1b", 0, 0, 0.5], ["Pt", "1d", 0.5, 0.5, 0.5], ["Pt", "2e", 0, 0.5, 0.5], ["Pt", "2f", 0, 0.5, 0], ["Pt", "8r", 0.25, 0.25, 0.2426], ["Cu", "1c", 0.5, 0.5, 0]], "relaxed_in": "r²SCAN", "starting_structure": "a calculated one from the Alexandria database"}, "ground_state": {"method": "r²SCAN", "program": "dft", "energy_above_hull_meV_per_atom": 41, "magnetic_order": "none"}, "notes_on_the_results": {"notes": ["At Pt1, a coarser mesh of k-points changes the gradient by 10%.", "At Pt2, a coarser mesh of k-points changes the gradient by 7%.", "At Pt3, a coarser mesh of k-points changes the gradient by 17%.", "At Pt5, a coarser mesh of k-points changes the gradient by 6%.", "By Löwdin's projections in the DFT code, Pt1's d orbitals hold 8.97 electrons, and dxy + dx²−y² − (dxz + dyz)/2 − dz² is 0.00, with z along the axis of Vzz; Pt2's d orbitals hold 9.04 electrons, and dxy + dx²−y² − (dxz + dyz)/2 − dz² is −0.13, with z along the axis of Vzz; Pt4's d orbitals hold 8.94 electrons, and dxy + dx²−y² − (dxz + dyz)/2 − dz² is +0.08, with z along the axis of Vzz. These counts move charge from anions to cations, so they compare only between sites with like neighbours, and to about 0.03 electron. A positive imbalance makes Vzz more positive, but uneven p orbitals, which aren't counted, often outweigh it.", "The gradient at Pt1, Pt2, Pt3, Pt4 and Pt5 is what is left of large parts that cancel.", "At Ta and Cu, a coarser mesh of k-points may change the gradient by up to a quarter, or by 0.04 × 10²¹ V/m² where it is small.", "We haven't compared a gradient at Pt1, Pt2, Pt3, Pt4 and Pt5 with measurement, so the known error doesn't cover it.", "Where the asymmetry is near 1, Vzz's sign and axis say little."]}, "run_times": {"this_property": ["r²SCAN single point with electric field gradients (16 atoms, 768 k-points): 1.9 min on 4 vCPUs (Intel Xeon).", "r²SCAN single point with electric field gradients on a coarser k-mesh as a check (16 atoms, 392 k-points): 1.8 min on 4 vCPUs (Intel Xeon).", "r²SCAN single point (16 atoms, 864 k-points): 52 s on 16 vCPUs (Intel Xeon).", "Together these used 29 vCPU-minutes."]}}